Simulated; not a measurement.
{"formula": "Yb2Ti2O7", "space_group": "Fd-3m", "property": "relaxed structure and ground state", "method": {"name": "B3LYP", "program": "dft", "in_general": "The crystal is relaxed with density functional theory in a plane-wave PAW code, using B3LYP, a hybrid functional that was fitted to molecules, with a fifth of exact exchange, with spin. DFT starts from a learned potential's guess (PET-MAD or PET-OMat) where that lies near the starting structure, and from the starting structure too where the guess goes far. A few collinear magnetic orders are tried wherever a moment survives, and the relaxation keeps the starting symmetry unless such an order lowers it. All this is at 0 K, for perfectly ordered crystals, without zero-point energy, spin–orbit coupling, a Hubbard U or long-range dispersion forces. Here r²SCAN relaxes each crystal first and searches its magnetic orders. B3LYP then relaxes it again on a coarser k-mesh, and its energy is corrected to the usual mesh by the change that r²SCAN shows between the two. In HSE06, where we tested it, that leaves an error of about 2 meV per atom in an insulator, and up to 20 in a metal. Where both functionals give a crystal no moments and a gap of over 0.15 eV, and r²SCAN shows that the coarser mesh displaces its structure, that is corrected in the same way."}, "notes": ["Yb's 4f electrons are in the valence. Functionals often place such levels poorly, and we haven't tested B3LYP on them."], "values": {"volume_Å3_per_atom": 11.65, "density_g_per_cm3": 7.18, "band_gap_eV": 3.62, "least_direct_gap_eV": 3.62, "magnetic_order": "ferromagnetic", "net_spin_moment_μB_per_formula_unit": 2.0, "largest_atomic_spin_moment_μB": 0.96}, "structure": {"origin_choice": 2, "cell": {"a": 10.084}, "sites": [["Yb", "16c", 0, 0, 0], ["Ti", "16d", 0.5, 0.5, 0.5], ["O", "8a", 0.125, 0.125, 0.125], ["O", "48f", 0.4196, 0.125, 0.125]], "relaxed_in": "B3LYP", "starting_structure": "a measured one from the Crystallography Open Database", "before_relaxation": {"space_group": "Fd-3m", "origin_choice": 2, "cell": {"a": 10.034}, "sites": [["Yb", "16c", 0, 0, 0], ["Ti", "16d", 0.5, 0.5, 0.5], ["O", "8a", 0.125, 0.125, 0.125], ["O", "48f", 0.419, 0.125, 0.125]]}}, "measured": ["Measured at 293 K: a = 10.034 Å (Uno et al., Journal of the Ceramic Society of Japan 126, 341, 2018; COD 1549366). The relaxed volume is 1.5% larger. In the measured cell, the relaxed fractional coordinates put every atom within 0.01 Å of its measured place."], "notes_on_the_results": {"notes": ["Relaxed Yb₂Ti₂O₇: space group Fd-3m, 22 atoms in the primitive cell, 11.65 Å³ per atom, 7.18 g/cm³", "Neighbours: Yb has 8 O (2 at 2.18 and 6 at 2.47 Å, the nearest two 180° apart). Ti has 6 O at 1.96 Å [TiO₆ octahedron, angles 83 to 97°]. O1 has 4 Yb at 2.18 Å. O2 has 2 Ti at 1.96 Å (131° apart) and 2 Yb at 2.47 Å. The shortest Yb–Yb distance is 3.57 Å, Yb–Ti 3.57 Å and Ti–Ti 3.57 Å.", "Formation energy: −3.448 eV per atom, from fcc Yb (space group Fm-3m), hcp Ti (space group P6_3/mmc) and O₂ molecules.", "Magnetism: ferromagnetic, with a net moment of 2.00 μB per formula unit (μ₀M = 0.182 T). The moments within atomic spheres, whose radii are about 0.4 of each atom's shortest bond and so grow with it, are Yb 0.96 μB. r²SCAN searched the magnetic orders from six collinear starts, and its best with opposed spins was then relaxed in B3LYP too. In B3LYP that lies 0.1 meV per Yb above parallel spins, which is too little to rank them. In r²SCAN itself, the best order with opposed spins lies 0.7 meV per Yb above parallel spins.", "r²SCAN had relaxed the crystal to 11.42 Å³ per atom.", "Band gap (B3LYP): 3.62 eV, direct, at Γ. Both edges belong to the minority spin. The valence bands are as high at X, to within 0.01 eV. On this structure r²SCAN's gap is 0.62 eV, and direct."]}, "run_times": {"this_calculation": ["r²SCAN single point, 9 runs: from 7 s (22 atoms, 4×4×4 k-mesh, light settings) to 5.8 min (44 atoms, 16 k-points, spin-polarised) on 4 vCPUs, summing to 12 min.", "r²SCAN single point, 5 runs (spin-polarised): from 28 s (44 atoms, 32 k-points, light settings) to 3.7 min (44 atoms, 72 k-points) on 16 vCPUs (AMD EPYC), summing to 8.7 min.", "r²SCAN relaxation (22 atoms, 4×4×4 k-mesh, spin-polarised, 6 steps): 52 s on 16 vCPUs (Intel Xeon).", "B3LYP single point, 3 runs (22 atoms, spin-polarised): from 68 s (3×3×3 k-mesh) to 89 s (32 k-points) on 16 vCPUs (AMD EPYC), summing to 4.1 min.", "B3LYP single point, 2 runs (44 atoms, 16 k-points, spin-polarised): 11 to 21 min each on 32 vCPUs.", "PBEsol+U single point, 2 runs (spin-polarised): 9 s (22 atoms, 2×2×2 k-mesh) and 48 s (44 atoms, 4 k-points) on 4 vCPUs (AMD EPYC).", "B3LYP relaxation (22 atoms, 32 k-points, spin-polarised, 4 steps): 6.4 min on 16 vCPUs (Intel Xeon).", "B3LYP relaxation (44 atoms, 16 k-points, spin-polarised, 4 steps): 54 min on 32 vCPUs (Intel Xeon).", "r²SCAN single point with band energies, 2 runs (22 atoms, 6×6×6 k-mesh, spin-polarised): 14 s (bands at 2 k-points) and 48 s (bands at 32 k-points) on 16 vCPUs.", "B3LYP single point with band energies (22 atoms, 3×3×3 k-mesh, bands at 1 k-point, spin-polarised): 1.9 min on 16 vCPUs (AMD EPYC).", "Together these used 53 vCPU-hours."]}}